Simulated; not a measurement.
{"formula": "PbO", "space_group": "Pmn2_1", "property": "Pockels effect", "method": {"name": "r²SCAN perturbation theory for χ⁽²⁾, the Raman tensors and the Born charges, and r²SCAN+rVV10 finite displacements for the vibrations at Γ, in a clamped cell at 0 K and at low optical frequency", "program": "The DFT code, with our own scripts for combining those by Veithen, Gonze and Ghosez's formula", "known_error": "In our tests on ten bulk crystals with gaps over 1.5 eV in r²SCAN, a main entry was typically 16% from the measured one and 0.6 to 1.3 times it, but three or four times off against films of AlN and GaN, and other entries were rougher."}, "notes": ["r is in Voigt's notation, with x, y and z along a, b and c. Symmetry gives the entries that aren't listed, and all change sign in the inverted crystal.", "Each largest value is over all polarisations of the light and directions of the field. The field's sense, which isn't given, is the one that makes r positive, and its parts' signs follow that.", "A field E changes the refractive index n by −n³rE/2.", "A direction in square brackets is a lattice vector's.", "Where a cation has a lone pair, as Pb, Bi and Sn can, r²SCAN can greatly overstate the polar distortion, as it did in PbTiO₃ and Sn₂P₂S₆.", "The values leave out spin–orbit coupling.", "The remaining notes are on the crystal's structure and ground state.", "The gap in r²SCAN+rVV10 is typically 20 to 30% too narrow, by our tests.", "With spin–orbit coupling a gap in r²SCAN+rVV10 is usually too narrow, so it needn't be nearer the real one than the gap without."], "caution": "The crystal's structure or ground state is in some doubt; see the notes after the results.", "structure": {"cell": {"a": 3.489, "b": 6.042, "c": 3.567}, "sites": [["Pb", "2a", 0, 0.2292, 0], ["O", "2a", 0, 0.8657, 0.0882]], "relaxed_in": "r²SCAN+rVV10", "starting_structure": "a calculated one from the Alexandria database"}, "values": {"largest_r_pm_per_V": 18.8, "largest_n3r_pm_per_V": 333, "largest_n3r_over_the_permittivity_along_the_field_pm_per_V": 9.53, "of_the_largest_r": {"light_polarised": "along c", "field": "along c", "electrons_part_pm_per_V": 1.03, "ions_part_pm_per_V": 17.8, "clamped_permittivity_along_the_field": 43.5, "vibrations_that_give_most": [{"frequency_cm-1": 173, "part_pm_per_V": 12.5, "kinetic_energy": "58% on O and 42% on Pb"}, {"frequency_cm-1": 123, "part_pm_per_V": 5.89, "kinetic_energy": "64% on Pb and 36% on O"}]}, "of_the_largest_n3r_over_the_permittivity": {"light_polarised": "along c", "field": "along [011]", "refractive_index": 2.607, "r_pm_per_V": 9.46, "electrons_part_pm_per_V": 0.52, "ions_part_pm_per_V": 8.93, "clamped_permittivity_along_the_field": 17.6, "vibrations_that_give_most": [{"frequency_cm-1": 173, "part_pm_per_V": 6.28, "kinetic_energy": "58% on O and 42% on Pb"}, {"frequency_cm-1": 123, "part_pm_per_V": 2.96, "kinetic_energy": "64% on Pb and 36% on O"}]}, "r_pm_per_V": {"r33": -18.8, "r13": -7.62, "r51": -3.41, "r23": -0.26, "r42": -0.04}, "electrons_parts_pm_per_V": {"r33": -1.03, "r13": 0.5, "r51": 0.52, "r23": -0.49, "r42": -0.42}, "ions_parts_pm_per_V": {"r33": -17.8, "r13": -8.12, "r51": -3.93, "r23": 0.23, "r42": 0.38}, "refractive_indices_for_light_polarised": {"along a": 2.674, "along b": 2.437, "along c": 2.607}}, "measured": ["Measured on PbO (litharge, P4/nmm): refractive index 2.665 (at 589 nm, in the basal plane).", "Measured on PbO (litharge, P4/nmm): refractive index 2.535 (at 671 nm, along c, lithium line).", "Measured on PbO (tetragonal (litharge)): refractive index 2.665 (single crystal, at 670.8 nm, in the basal plane, 298 K).", "Measured on PbO (litharge, tetragonal): refractive index 2.535 (at 671 nm, along c, lithium light).", "Measured on PbO (litharge, P4/nmm): refractive index 2.67 (at 670.8 nm, in the basal plane).", "Measured on PbO (tetragonal (litharge)): refractive index 2.535 (single crystal, at 670.8 nm, along c, 298 K)."], "ground_state": {"method": "r²SCAN+rVV10", "program": "dft", "energy_above_hull_meV_per_atom": 35, "magnetic_order": "none"}, "notes_on_the_results": {"notes": ["The electrons' response keeps r²SCAN's own gap, which is about 2.2 eV on its k-mesh, though a mesh can miss the band edges. The cell is clamped, as above its acoustic resonances, so the part that a piezoelectric strain adds is left out.", "The product n³r is largest for about the same light and field as r.", "The remaining notes are on the crystal's structure and ground state.", "The crystal lies 35 meV per atom above another structure of this formula, a measured one (COD 9012701) in space group P4/nmm."]}, "run_times": {"this_property": ["r²SCAN DFPT Raman tensors and χ⁽²⁾ with their ground state (4 atoms, 196 k-points, 660-point k-mesh for the density and further k-points of its own for the field's response): 1.8 min on 16 vCPUs (Intel Xeon).", "r²SCAN+rVV10 finite-difference Γ-point phonons with their ground state (4 atoms, 192 k-points): 12 s on 16 vCPUs (AMD EPYC).", "r²SCAN DFPT permittivity and Born charges with their ground state (4 atoms, 192 k-points, further k-points of its own for the field's response): 38 s on 4 vCPUs (Intel Xeon).", "Together these used 34 vCPU-minutes."]}}